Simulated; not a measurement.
{"formula": "BeBr2", "space_group": "Ibam", "property": "Seebeck coefficient against doping and temperature", "of": {"carriers": "holes"}, "method": {"name": "Boltzmann equation at a constant relaxation time, on HSE06's bands with spin–orbit coupling, as our own script fitted them to its levels and r²SCAN's", "program": "The DFT code and BoltzTraP2 26.3.1", "known_error": "In our only tests with gaps over 1 eV in r²SCAN, on three oxides and TiCoSb, whose gaps reach 2.2 eV, it fell short of all 14 measured coefficients, typically by a third."}, "notes": ["BoltzTraP2 interpolated the bands from 159 k-points that symmetry leaves distinct, and misses further points near the edges by about 1 meV.", "Each mass is that of one parabolic band with as many holes and the same conductivity or Seebeck coefficient.", "The values without an axis are for grains of all orientations side by side.", "While one sign of carrier conducts, the coefficient depends on how the relaxation time changes with energy, and not on its length. The second set of values has scattering in proportion to the density of states, which in doped crystals missed measurements by more, nearly always falling short, and sometimes had the wrong sign.", "Doping only moves the Fermi level in the static crystal's bands, which is crude at 10²¹ per cm³. Phonon drag and polarons are left out, and whether the crystal can be so doped or so heated isn't calculated.", "The remaining notes are on the crystal's structure and ground state.", "The gap of a halide in r²SCAN+rVV10 is typically 25 to 35% too narrow, by our tests."], "caution": "Some of these results are doubtful; see the notes after them.", "values": {"net_doping_per_cm3": [1e+18, 1e+19, 1e+20, 1e+21], "seebeck_coefficient_microvolt_per_K": {"300 K": [651, 456, 279, 140], "600 K": [778, 580, 383, 195], "900 K": [817, 619, 421, 224]}, "seebeck_coefficient_with_scattering_by_density_of_states_microvolt_per_K": {"300 K": [496, 300, 120, 34], "600 K": [653, 456, 262, 106], "900 K": [736, 538, 341, 163]}, "seebeck_coefficient_by_axis_microvolt_per_K": {"a": {"300 K": [652, 456, 279, 136], "600 K": [774, 576, 380, 190], "900 K": [813, 615, 417, 220]}, "b": {"300 K": [620, 425, 251, 133], "600 K": [769, 571, 376, 194], "900 K": [817, 618, 421, 226]}, "c": {"300 K": [701, 504, 320, 154], "600 K": [793, 595, 397, 201], "900 K": [823, 625, 427, 228]}}, "conductivity_over_relaxation_time_1e18_per_ohm_m_s": {"300 K": [0.013, 0.13, 1.2, 8.9], "600 K": [0.0079, 0.079, 0.78, 7.0], "900 K": [0.0061, 0.061, 0.6, 5.6]}, "conductivity_over_relaxation_time_by_axis_1e18_per_ohm_m_s": {"a": {"300 K": [0.016, 0.16, 1.5, 11], "600 K": [0.0098, 0.098, 0.96, 8.6], "900 K": [0.0073, 0.073, 0.73, 6.7]}, "b": {"300 K": [0.014, 0.14, 1.2, 7.6], "600 K": [0.0072, 0.072, 0.71, 6.1], "900 K": [0.0054, 0.054, 0.54, 5.0]}, "c": {"300 K": [0.0085, 0.085, 0.84, 7.9], "600 K": [0.0068, 0.068, 0.67, 6.3], "900 K": [0.0054, 0.054, 0.54, 5.1]}}, "fermi_level_below_the_valence_band_top_eV": {"300 K": [-0.11, -0.05, 0.01, 0.09], "600 K": [-0.33, -0.21, -0.09, 0.04], "900 K": [-0.56, -0.38, -0.2, -0.01]}, "conductivity_mass_in_electron_masses": {"300 K": [2.2, 2.2, 2.4, 3.2], "600 K": [3.5, 3.6, 3.6, 4.0], "900 K": [4.6, 4.6, 4.7, 5.0]}, "seebeck_mass_in_electron_masses": {"300 K": [3.4, 3.5, 4.0, 5.6], "600 K": [4.5, 4.5, 4.6, 4.6], "900 K": [4.1, 4.1, 4.1, 3.9]}, "highest_power_factor_over_relaxation_time_1e10_W_per_m_K2_s": {"300 K": 18, "600 K": 27, "900 K": 28}, "doping_at_that_power_factor_per_cm3": {"300 K": 9e+20, "600 K": 1e+21, "900 K": 1e+21}, "seebeck_coefficient_at_that_power_factor_microvolt_per_K": {"300 K": 145, "600 K": 195, "900 K": 224}, "gap_of_these_bands_eV": 6.47}, "structure": {"cell": {"a": 5.492, "b": 10.362, "c": 5.52}, "sites": [["Be", "4a", 0, 0, 0.25], ["Br", "8j", 0.2185, 0.1162, 0]], "relaxed_in": "r²SCAN+rVV10", "starting_structure": "a measured one from the Crystallography Open Database"}, "ground_state": {"method": "r²SCAN+rVV10", "program": "dft", "energy_above_hull_meV_per_atom": 0, "magnetic_order": "none"}, "notes_on_the_results": {"notes": ["The bands are r²SCAN's, corrected by a fit to HSE06's own levels at 59 k-points. Near the edges the fit misses a point that is left out of it by about 2 meV, on average.", "The bands have a gap of 6.47 eV, against a gap of 5.90 eV in r²SCAN with spin–orbit coupling.", "Within 0.3 eV of their top, the valence bands have maxima at Γ (one valley), at a point near k = (0.56, 0, 0) (2 valleys, 0.06 eV lower) and at Γ (one valley, 0.17 eV lower). Here k is in the reciprocal axes of the conventional cell. Valleys with a barrier of under 15 meV between them count as one.", "The highest power factor is sought among the dopings of 10¹⁷ to 10²¹ per cm³ that give the coefficient the carriers' own sign, and leave the Fermi level within 0.5 eV of the gap. At 600 and 900 K it is still rising at one of those limits.", "The remaining notes are on the crystal's structure and ground state.", "Learned potentials relaxed some other structures of this formula and put them higher, and DFT didn't calculate them, so one may still be lower."]}, "run_times": {"this_property": ["r²SCAN single point, 2 runs (6 atoms): 5 s (72 k-points) and 6 s (245 k-points) on 4 vCPUs (AMD EPYC).", "r²SCAN single point with band energies, 2 runs (6 atoms, 72 k-points): 5 s (bands at 12 k-points) and 7 s (bands at 81 k-points) on 4 vCPUs (AMD EPYC).", "r²SCAN+SOC single point with band energies, 3 runs (6 atoms, 72 k-points): from 5 s (bands at 31 k-points) to 13 s (bands at 140 k-points) on 16 vCPUs (AMD EPYC), summing to 25 s.", "r²SCAN+SOC single point with band energies (6 atoms, 72 k-points, bands at 11 k-points): 7 s on 4 vCPUs (AMD EPYC).", "Gaussian-process model of a hybrid's correction to the bands, 3 runs: 1 to 2 s each on 4 vCPUs (AMD EPYC), summing to 5 s.", "HSE06+SOC single point with band energies, 2 runs (6 atoms, 32 k-points, light settings): 35 s (bands at 28 k-points) and 38 s (bands at 20 k-points) on 16 vCPUs (AMD EPYC).", "BoltzTraP2, band interpolation and Boltzmann transport (6 atoms, 9 bands, 159 irreducible k-points): 6 s on 4 vCPUs (AMD EPYC).", "BoltzTraP2, band interpolation and search for valleys (6 atoms, 9 bands, 159 irreducible k-points): 3 s on 4 vCPUs (AMD EPYC).", "Together these used 29 vCPU-minutes."]}}